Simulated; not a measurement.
{"formula": "AgV2S4", "space_group": "C2/m", "property": "plasma frequency and Fermi velocity", "method": {"name": "r²SCAN", "program": "The DFT code and BoltzTraP2 26.3.1", "known_error": "In our tests on 28 metals, its plasma frequencies missed the measured ones by 13% in the median and were mostly too high, most of all in the magnets Fe and FeSn, at 1.7 and 2.6 times the measured."}, "notes": ["BoltzTraP2 interpolated the bands from 1334 irreducible k-points. The sums over the Fermi surface are at 300 K, without spin–orbit coupling. The plasma frequency is Drude's, unscreened. All electrons are taken to have one mean free path λ, which isn't calculated. Correlations that make electrons heavier are left out.", "These are the figures of the magnetic order that is given, and can change much with that order.", "The remaining notes are on the crystal's structure and ground state.", "Without a U, r²SCAN can turn an insulating sulfide or selenide with moments into a metal, as r²SCAN did GaV₄S₈ in our tests, though most such metals had no gap in HSE06 either.", "r²SCAN can give a metal moments that are too large, or that the real one lacks, and can choose the wrong order."], "caution": "The crystal's structure or ground state is in some doubt; see the notes after the results.", "structure": {"cell": {"a": 13.853, "b": 3.364, "c": 5.947, "beta": 113.06}, "sites": [["Ag", "2a", 0, 0, 0], ["V", "4i", 0.2516, 0, 0.2834], ["S", "4i", 0.1327, 0, 0.4756], ["S", "4i", 0.3483, 0, 0.0106]], "relaxed_in": "r²SCAN", "starting_structure": "a calculated one from the Open Quantum Materials Database"}, "values": {"plasma_frequency_eV": 1.42, "rms_fermi_velocity_1e5_m_per_s": 1.96, "resistivity_times_mean_free_path_1e-16_ohm_m2": 50.9, "lowest_plasma_frequency_eV": 0.8, "highest_plasma_frequency_eV": 1.79, "resistivity_times_mean_free_path_along_best_axis_1e-16_ohm_m2": 30.8, "resistivity_times_mean_free_path_along_worst_axis_1e-16_ohm_m2": 133, "spin_polarisation_of_current_percent": 100}, "ground_state": {"method": "r²SCAN", "program": "dft", "energy_above_hull_meV_per_atom": 21, "magnetic_order": "ferromagnetic", "kind_of_order_is_decided_in_this_method": false}, "notes_on_the_results": {"notes": ["The plasma frequency is 1.79 eV along b, 1.48 at 10° from the normal to the ab plane and 0.80 at 10° from a, with a root mean square of 1.42.", "The resistivity times λ is 30.8 × 10⁻¹⁶ Ω m² along b, 52.7 at 6° from the normal to the ab plane and 133 at 6° from a, with a harmonic mean of 50.9.", "The mean plasma frequency is 1.42 eV for the majority spin and 0.01 eV for the minority spin, which add in squares. In these sums the two spins have 0.37 and 0.00 states per eV and atom. With one relaxation time, the current's spin polarisation is 100%, in favour of the majority spin.", "The remaining notes are on the crystal's structure and ground state.", "The magnetic order is undecided, since the lowest states are too close to rank with confidence."]}, "run_times": {"this_property": ["r²SCAN single point with band energies, 6 runs (7 atoms, 800 k-points, spin-polarised): from 15 s to 24 s (both of those: bands at 320 k-points) on 16 vCPUs (AMD EPYC), summing to 2.1 min.", "BoltzTraP2, band interpolation and Boltzmann transport, 3 runs (7 atoms): from 4 s (7 bands, 176 irreducible k-points) to 9 s (8 bands, 1,334 irreducible k-points) on 4 vCPUs (AMD EPYC), summing to 17 s.", "Together these used 35 vCPU-minutes."]}}